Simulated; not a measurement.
{"formula": "LaPtO3", "space_group": "Pbcm", "property": "surface energy and band edges", "of": {"face": "(1 1 0)", "termination": "2 O, with La at 0.17 Å beneath it as cut"}, "method": {"name": "r²SCAN on a slab, with HSE06 for the band edges that are marked so", "program": "dft", "known_error": "Magnets with a gap are untested, and on ten faces of other crystals ionisation energies were on average 0.8 eV too low in r²SCAN and 0.4 eV off in HSE06, and up to 1.7 and 1.1 too low."}, "notes": ["The slab was started in the crystal's magnetic order, and no other was tried at the face.", "The band edges given are the crystal's own.", "The surface stress is rough: in our test on one face of a metal, it went from 0.8 to 1.9 N/m with the mesh and the thickness.", "The moments are sizes, for each element's outermost atoms, however deep those lie. Each is within a sphere whose radius is about 0.4 of its atom's shortest bond, so a change in that bond at the face changes the value by that alone.", "The cut breaks 15.5 La–O (2.43 to 2.67 Å) bonds per nm², for the two new faces together.", "The slab's atoms weren't shaken in DFT, so any distortion that orders the orbitals at the face may have been missed. In our tests with a U on six faces whose ions have a choice of orbitals, shaking lowered two surface energies, by 12 and 23%.", "The slab is bare and stoichiometric. A learned potential (PET-OMat) chose its cut and starting positions, from which r²SCAN relaxed it, with its middle held. A reconstruction may have been missed.", "The remaining notes are on the crystal's structure and ground state.", "With spin–orbit coupling a gap in r²SCAN is usually too narrow, so it needn't be nearer the real one than the gap without.", "r²SCAN can choose the wrong magnetic order, or give one to a crystal that really has none."], "caution": "Some of these results are doubtful; see the notes after them.", "values": {"surface_energy_J_per_m2": 0.9, "ionisation_energy_eV": 4.15, "electron_affinity_eV": 3.97, "ionisation_energy_hse06_eV": 5.26, "electron_affinity_hse06_eV": 4.25, "work_function_eV": 4.02, "gap_at_face_eV": 0.0, "tensile_surface_stress_averaged_over_directions_N_per_m": 0.0, "outer_atoms_move_out_from_slab_middle_A": {"O": 0.01}, "moment_within_spheres_of_topmost_atoms_μB": {"Pt": 0.38}, "their_moment_within_spheres_in_the_crystal_μB": {"Pt": 0.4}}, "structure": {"cell": {"a": 4.054, "b": 13.08, "c": 5.649}, "sites": [["La", "4d", 0.2364, 0.0814, 0.25], ["Pt", "4d", 0.4324, 0.8314, 0.25], ["O", "4c", 0.3603, 0.25, 0], ["O", "8e", 0.2441, 0.5791, 0.5085]], "relaxed_in": "r²SCAN", "starting_structure": "a calculated one from the Alexandria database", "slab": {"atoms": 100, "thickness_A": 19.4, "surface_cell": {"a": 5.65, "b": 13.69, "gamma": 90.0}}}, "ground_state": {"method": "r²SCAN", "program": "dft", "energy_above_hull_meV_per_atom": 54, "magnetic_order": "antiferromagnetic"}, "notes_on_the_results": {"notes": ["The slab has next to no gap. That may be because its faces have states of their own, but also because its d or f electrons have filled other orbitals than in the crystal, so all its values are doubtful.", "HSE06 was run on a mesh that is coarse for a slab with no gap, so its band edges are less sure.", "The values leave out spin–orbit coupling, which takes the crystal's gap from 0.17 to 0.00 eV, and can move both band edges. If it inverts the bands, the real face may have states that cross the gap.", "The remaining notes are on the crystal's structure and ground state.", "Without a U, the gap in r²SCAN of a compound with moments on an open d shell can be several times too narrow.", "The moments vanish in a run with spin–orbit coupling, so the magnetic order that is given may exist only without it."]}, "run_times": {"this_property": ["The learned potential PET-OMat, first guess at the structure, which DFT may not use (20 atoms): 13 s on 4 vCPUs (AMD EPYC).", "The learned potential PET-OMat, screening and relaxations of candidate slabs, 3 runs (at most 96 atoms): from 54 s (1 face) to 8.3 min (13 faces) on 16 vCPUs (AMD EPYC), summing to 11 min.", "r²SCAN relaxation in a fixed cell, 9 runs (spin-polarised, cell with vacuum): from 51 s (20 atoms, 63 k-points, 3 steps) to 7.6 min (100 atoms, 21 k-points, 5 steps) on 16 vCPUs (Intel Xeon), summing to 29 min.", "r²SCAN single point, 11 runs (spin-polarised): from 47 s (60 atoms, 8 k-points, cell with vacuum) to 21 min (100 atoms, 40 k-points, cell with vacuum) on 16 vCPUs, summing to 52 min.", "r²SCAN single point (20 atoms, 20 k-points, spin-polarised, cell with vacuum): 41 s on 4 vCPUs (Intel Xeon).", "HSE06 single point with band energies (20 atoms, 30 k-points, bands at 6 k-points, spin-polarised): 92 s on 16 vCPUs (AMD EPYC).", "r²SCAN single point with band energies (20 atoms, 30 k-points, bands at 1 k-point, spin-polarised): 26 s on 4 vCPUs (Intel Xeon).", "r²SCAN single point with band energies, 2 runs (spin-polarised): 10 s (20 atoms, 72 k-points, bands at 1 k-point) and 19 min (100 atoms, 40 k-points, bands at 18 k-points, cell with vacuum) on 16 vCPUs.", "HSE06 single point (60 atoms, 8 k-points, spin-polarised, cell with vacuum): 28 min on 32 vCPUs (Intel Xeon).", "HSE06 single point, 2 runs (spin-polarised, cell with vacuum): 2.3 min (20 atoms, 20 k-points) and 26 min (60 atoms, 8 k-points) on 16 vCPUs.", "Together these used 52 vCPU-hours.", "These runs were for 3 cuts of its faces together."]}}